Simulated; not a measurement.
{"formula": "Ra2ThO4", "space_group": "Pbam", "property": "refractive index and optical absorption", "method": {"name": "r²SCAN by independent particles, moved to HSE06's gap, without excitons, local fields, phonons or spin–orbit coupling", "program": "dft", "known_error": "In our tests on 54 crystals with direct gaps over 1.2 eV, it missed the refractive index measured below the gap by 3% on average, while Abbe numbers were about a quarter too high, and absorption near the edge was often only half the measured."}, "notes": ["The remaining notes are on the crystal's structure and ground state.", "Nearly all the compounds of Ra from which the hull is built are copies of like elements' compounds, so a missing competing phase is likelier than usual.", "The gap in r²SCAN is typically 20 to 30% too narrow, by our tests.", "With spin–orbit coupling a gap in r²SCAN is usually too narrow, so it needn't be nearer the real one than the gap without."], "caution": "Some of these results are doubtful; see the notes after them.", "structure": {"cell": {"a": 6.662, "b": 11.376, "c": 3.789}, "sites": [["Ra", "4g", 0.0545, 0.3223, 0], ["Th", "2b", 0, 0, 0.5], ["O", "4g", 0.2084, 0.043, 0], ["O", "4h", 0.1372, 0.8164, 0.5]], "relaxed_in": "r²SCAN", "starting_structure": "a guess, made by putting other elements into another crystal's structure, with its cell estimated from like compounds, by learned potentials and a fit to DFT's volumes"}, "values": {"refractive_index_at_long_wavelengths": 1.95, "electronic_permittivity": 3.8, "refractive_index_at_589_nm": 1.99, "refractive_index_at_589_nm_by_polarisation": {"along a": 1.97, "along b": 1.97, "along c": 2.01}, "birefringence_at_long_wavelengths": 0.039, "birefringence_at_589_nm": 0.045, "abbe_number": 37, "onset_of_direct_absorption_at_1_per_μm_eV": 4.72, "onset_above_band_gap_eV": 0.58, "onset_of_direct_absorption_at_10_per_μm_eV": 5.22, "direct_absorption_at_589_nm_per_μm": 0, "efficiency_of_an_ideal_solar_cell_0.5_μm_thick_by_direct_absorption_percent": 0.0}, "ground_state": {"method": "r²SCAN", "program": "dft", "energy_above_hull_meV_per_atom": 2, "magnetic_order": "none"}, "notes_on_the_results": {"notes": ["Every transition is moved up by 0.90 eV, which makes the least direct gap 4.30 eV, as in HSE06. The band gap in HSE06 is 4.14 eV, and without phonons nothing is absorbed between the two.", "The transition across r²SCAN's least direct gap, at Γ, is weak: its Kane energy 2|p|²/m is 0.27 eV, as a mean over polarisations (0.00 along a, 0.82 along b and 0.00 along c). The first transition at that point whose mean Kane energy is 1 eV or more lies 0.68 eV higher.", "Direct absorption that is under 1 per μm, but can still matter in a thick piece, begins at the least direct gap of 4.30 eV.", "Some polarisation reaches 1 per μm at 4.43 eV, and at 4.79 eV all of them do, a spread of 0.36 eV. By axis, it is first reached at 4.73 eV along a, 4.43 eV along b and 4.79 eV along c.", "Up to 11 eV, the mean ε₂, smoothed by 0.1 eV, has a peak of 5.1 at 8.2 eV.", "Spin–orbit coupling, which is left out, narrows the least direct gap by 0.25 eV, and may move the onsets by as much.", "The onsets share the error of HSE06's gap. In our tests on crystals other than halides to which it gave 4 to 6 eV, HSE06 missed 14 measured band gaps by 0.4 eV on average, nearly always too narrow, and 28 edges of absorption by as much, either way."]}, "run_times": {"this_property": ["HSE06 single point with band energies (14 atoms, 30 k-points, bands at 7 k-points): 19 s on 32 vCPUs (AMD EPYC).", "r²SCAN single point with independent-particle optics, 2 runs (14 atoms, 60 k-points): 27 s (1 k-point for the optics, 70 empty bands) and 8.7 min (100 empty bands, k·p interpolation between the k-points) on 4 vCPUs (AMD EPYC).", "Together these used 47 vCPU-minutes."]}}